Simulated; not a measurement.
{"formula": "Ce2Pd3Ge5", "space_group": "Ibam", "property": "relaxed structure and formation energy", "method": {"name": "r²SCAN", "program": "dft", "known_error": "On alloys and other crystals with few anions or none in our tests, it missed measured formation enthalpies by 0.05 eV per atom and volumes by 1.5% on average. Its competing phases and elements may have used any of our builds. Put on one zero, their energies agreed within 0.13 meV per atom in nine of ten, but about one magnetic run in fifty ended in another state."}, "notes": ["A learned potential took the relaxation's first steps, and DFT finished it. No distortion of lower symmetry was looked for, except any that an order of spins or orbitals brings, so the crystal may be unstable against one.", "The hull is built from a list of measured and predicted phases of these elements, in the same method. Most of those were relaxed by a learned potential and then loosely by DFT, which in a few left the potential's cell as it was.", "In our tests the cohesive energies of 22 transition metals missed by 0.4 eV per atom on average, and a compound carries its elements' errors in proportion.", "The states at the Fermi level are averaged over about 0.1 eV.", "A label such as Pd1 counts that element's sites, in the structure's order.", "The formation energy is relative to fcc Ce, fcc Pd (ferromagnetic in r²SCAN, unlike the real metal; the moments lower that metal by about 10 meV per Pd atom) and diamond Ge.", "Our list of phases has no other structure of this formula, so none was compared.", "r²SCAN leaves the 4f electron of trivalent Ce at the Fermi level, which can make an insulator a metal. A partly filled 4f shell has several states in r²SCAN, and a calculation can end in one that is up to 0.1 eV per atom above the lowest.", "r²SCAN can give a metal moments that are too large, or that the real one lacks, and can choose the wrong order.", "The moment on Ce is the spin alone, without the orbital moment, which opposes the spin and is usually larger."], "caution": "Some of these results are doubtful; see the notes after them.", "structure": {"cell": {"a": 10.183, "b": 12.112, "c": 6.226}, "sites": [["Ce", "8j", 0.2313, 0.3709, 0], ["Pd", "4a", 0, 0, 0.25], ["Pd", "8j", 0.108, 0.6405, 0], ["Ge", "4b", 0.5, 0, 0.25], ["Ge", "8g", 0, 0.2248, 0.25], ["Ge", "8j", 0.1544, 0.1069, 0]], "relaxed_in": "r²SCAN", "before_relaxation": {"source": "a calculated one from the Open Quantum Materials Database", "space_group": "Ibam", "cell": {"a": 10.332, "b": 12.265, "c": 6.266}, "sites": [["Ce", "8j", 0.2327, 0.3707, 0], ["Pd", "4a", 0, 0, 0.25], ["Pd", "8j", 0.1097, 0.6395, 0], ["Ge", "4b", 0.5, 0, 0.25], ["Ge", "8g", 0, 0.2267, 0.25], ["Ge", "8j", 0.1539, 0.1071, 0]]}}, "values": {"formation_energy_eV_per_atom": -0.777, "energy_above_hull_meV_per_atom": 0, "cohesive_energy_eV_per_atom": 4.74, "band_gap_eV": 0.0, "states_at_fermi_level_per_eV_per_atom": 0.42, "unenhanced_sommerfeld_coefficient_mJ_per_K2_per_mol_of_atoms": 0.98, "density_g_per_cm3": 8.33, "volume_Å3_per_atom": 19.2, "magnetic_order": "antiferromagnetic", "kind_of_order_is_decided_in_this_method": false, "net_moment_μB_per_formula_unit": 0.0, "dimensions_of_bonding": 3, "is_polar": false, "nearest_neighbours_Å": {"Pd–Ge": 2.45, "Ce–Ge": 3.09}, "neighbours": {"Ce": "10 Ge at 3.09 to 3.35 Å and 7 Pd at 3.24 to 3.51 Å", "Pd1": "6 Ge (4 at 2.56 and 2 at 2.72 Å), 2 Pd at 3.11 Å and 4 Ce at 3.51 Å", "Pd2": "5 Ge (1 at 2.45, 2 at 2.51 and 2 at 2.55 Å) and 5 Ce at 3.24 to 3.50 Å", "Ge1": "4 Pd at 2.55 Å, 2 Ge at 3.11 Å and 4 Ce at 3.23 Å", "Ge2": "3 Pd (2 at 2.51 and 1 at 2.72 Å), 2 Ge at 2.63 Å and 4 Ce (2 at 3.33 and 2 at 3.35 Å) [3 more Ge at 3.11 to 3.33 Å]", "Ge3": "3 Pd (1 at 2.45 and 2 at 2.56 Å), 2 Ge at 2.63 Å and 4 Ce (1 at 3.09, 1 at 3.29 and 2 at 3.33 Å)"}, "lowest_mixture_of_other_formulas": [{"formula": "CePd2Ge2", "space_group": "I4/mmm", "share_of_atoms": 0.5, "formation_energy_eV_per_atom": -0.843, "structure_is_from": "the Materials Project"}, {"formula": "CePdGe2", "space_group": "Cmcm", "share_of_atoms": 0.4, "formation_energy_eV_per_atom": -0.822, "structure_is_by_analogy": true}, {"formula": "Ge", "share_of_atoms": 0.1}], "energy_above_that_mixture_meV_per_atom": -27}, "notes_on_the_results": {"notes": ["The relaxed crystal is itself among the listed phases, one built by analogy with a form of Sm₂Pd₃Ge₅.", "The magnetic order is undecided, since the lowest states are too close to rank with confidence.", "A distortion to a lower symmetry shifts atoms by up to 0.01 Å, which is averaged out in the structure that is given."]}, "run_times": {"relaxation_and_ground_state": ["r²SCAN single point (20 atoms, 24 k-points, spin-polarised): 10 min on 4 vCPUs (AMD EPYC).", "r²SCAN single point, 9 runs (spin-polarised): from 2.0 min to 13 min (both of those: 20 atoms, 144 k-points, light settings) on 16 vCPUs (AMD EPYC), summing to 62 min.", "r²SCAN single point, 5 runs (spin-polarised): from 7.2 min (20 atoms, 256 k-points) to 31 min (40 atoms, 72 k-points, light settings) on 32 vCPUs, summing to 92 min.", "r²SCAN relaxation, 2 runs (20 atoms, spin-polarised): 5.8 min (96 k-points, 6 steps) and 9.9 min (256 k-points, 4 steps) on 16 vCPUs (AMD EPYC).", "r²SCAN relaxation (20 atoms, 256 k-points, spin-polarised, 4 steps): 16 min on 32 vCPUs (AMD EPYC).", "r²SCAN single point, 9 runs: from 13 s (20 atoms, 144 k-points, light settings) to 4.3 min (40 atoms, 128 k-points, spin-polarised) on 16 vCPUs (AMD EPYC), summing to 21 min.", "r²SCAN single point, with its SCF unconverged (40 atoms, 72 k-points, spin-polarised, light settings): 12 min on 16 vCPUs (AMD EPYC).", "r²SCAN relaxation, 5 runs (40 atoms, spin-polarised): from 3.6 min (72 k-points, 3 steps) to 10 min (72 k-points, 5 steps) on 16 vCPUs (AMD EPYC), summing to 30 min.", "r²SCAN relaxation, with its SCF unconverged, 2 runs (spin-polarised): 13 min (20 atoms, 256 k-points) and 3.6 h (40 atoms, 128 k-points) on 16 vCPUs (AMD EPYC).", "r²SCAN relaxation, out of memory (40 atoms, 128 k-points, spin-polarised): 9 s on 32 vCPUs (AMD EPYC).", "r²SCAN relaxation, unfinished (40 atoms, 128 k-points, spin-polarised): 7.8 h on 16 vCPUs (AMD EPYC).", "r²SCAN single point with band energies (20 atoms, 240 k-points, bands at 357 k-points, spin-polarised): 4.2 min on 16 vCPUs (AMD EPYC).", "Together these used 283 vCPU-hours."]}}